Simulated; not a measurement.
{"molecule": "Hf(NMe2)2", "what": "How bis(dimethylamido)hafnium ionises, takes up an electron and breaks into ions, in the gas", "formula": "C4H12HfN2", "ligands": {"NMe2": "dimethylamido"}, "about": "Each species is calculated as one molecule in vacuum, in its lowest form found. Molecules are chosen to fill series, and some have never been made.", "series": ["The ions of M(NMe2)2, in the gas", "The ions of Hf(NMe2)X, in the gas", "The ions of HfX2, in the gas", "The ions of HfCp₂₋ₙ(NMe2)ₙ, in the gas", "The ions of Hf(MeCp)₂₋ₙ(NMe2)ₙ, in the gas", "The ions of HfH₂₋ₙ(NMe2)ₙ, in the gas", "The ions of HfMe₂₋ₙ(NMe2)ₙ, in the gas", "The ions of HfFₙ(NMe2)2, in the gas", "The ions of HfF₂₋ₙ(NMe2)ₙ, in the gas", "The ions of HfClₙ(NMe2)2, in the gas", "The ions of HfCl₂₋ₙ(NMe2)ₙ, in the gas", "The ions of HfBr₂₋ₙ(NMe2)ₙ, in the gas", "The ions of HfI₂₋ₙ(NMe2)ₙ, in the gas", "The ions of Hf(NH2)ₙ(NMe2)2, in the gas", "The ions of Hf(NH2)₂₋ₙ(NMe2)ₙ, in the gas", "The ions of Hf(NMe2)ₙ, in the gas", "The ions of Hf(NMe2)2(OH)ₙ, in the gas", "The ions of Hf(NMe2)₂₋ₙ(OH)ₙ, in the gas", "The ions of Hf(NMe2)₂₋ₙ(OMe)ₙ, in the gas", "The ions of Hf(NMe2)₂₋ₙ(OEt)ₙ, in the gas", "Ions by the loss of NMe2 from M(NMe2)2, in the gas", "Ions by the loss of NMe2 from Hf(NMe2)X, in the gas", "Ions by the loss of X from Hf(NMe2)X, in the gas", "Ions by the loss of X from HfX2, in the gas", "Ions by the loss of NMe2 from HfFₙ(NMe2)2, in the gas", "Ions by the loss of NMe2 from HfClₙ(NMe2)2, in the gas", "Ions by the loss of NMe2 from Hf(NH2)ₙ(NMe2)2, in the gas", "Ions by the loss of NMe2 from Hf(NMe2)ₙ, in the gas", "Ions by the loss of NMe2 from Hf(NMe2)2(OH)ₙ, in the gas"], "method": {"program": "PySCF 2.15.1, with density fitting. Our own code converges most of its orbitals, by direct minimisation, moves the atoms, and does some of its sums in a faster order.", "structures": "Relaxed in ωB97X-D3(BJ) and def2-TZVP (def2-SVP on C and H past 12 atoms), with core potentials beyond Kr, and with diffuse s and p functions for an anion. Differences of its forces gave the harmonic vibrations. Hirshfeld's charges and spins rest on spherical, spin-restricted Hartree–Fock atoms in their ground configurations, with fractional fillings.", "search": "A neutral's shapes, conformers and spins were searched with the learned potential OrbMol-v2, and then with DFT. Each ion was relaxed in its likely spins, first in def2-SVP, from the neutral's structure, from forms that the potential proposed and, with up to 8 atoms, from stretched and bent ones. NMe2⁺ also started with a hydrogen moved on to the radical's N, O or S. An ion is given in the lowest form that any start reached, even if its bonds changed. Other isomers weren't searched for, and may lie lower.", "energies": "Differences of single points on those structures, with all electrons and scalar relativity (X2C), in x2c-TZVPPall with diffuse s, p and d functions (on H, x2c-TZVPall with a diffuse s). Each electronic state is the lowest found in ωB97X-D3(BJ), and the other methods start from it. Open shells are unrestricted, and so is a singlet where that was found to lower it. The main method is ωB97M-V, whose VV10 term is added after convergence, and B2GP-PLYP is a double hybrid. Each species has the spin that is lowest in ωB97M-V, unless all three other functionals put another lower. PBE0, and r²SCAN more so, tend to spread a hole or an extra electron too widely, which makes such ions too stable. An anion counts only if it holds its electron, in ωB97M-V and at its own structure, since the energy of one that doesn't depends on the basis.", "CCSD(T)": "On BHandHLYP's determinant of the same state, in x2c-QZVPPall with diffuse s to f functions (on H, x2c-TZVPPall with diffuse s and p). The empty orbitals are cut to the natural ones with fillings over about 10⁻⁴, and MP2 adds the rest. The valence is correlated, with the outer core of groups 1 to 12 and the filled d shell of groups 13 and 14. It isn't extrapolated to a complete basis.", "shared_terms": "Every method's value includes the same spin–orbit shift, from two-component X2C with Boettger's screening, in a split-valence basis, with 30% exact and 70% non-collinear Slater exchange, whose spin part is scaled where a transition metal's spin would otherwise change. In tests that scaling itself lowered a state by up to 0.14 eV (2% of an ionisation energy), and which states had it isn't recorded. The shift can also miss much of a degenerate level's lowering, which matters most in small radicals of heavy metals. Adiabatic values and thresholds are for 0 K, with the same unscaled zero-point energies. Vertical ones have none. An affinity is positive where the anion lies below the neutral.", "neutrals_whose_search_was_refined_in_PBE0-D3(BJ)_in_dft": ["Hf(NMe2)2", "Hf(NMe2)", "NMe2"]}, "checks_against_measurements": ["On 24 measured vertical ionisation energies of transition metals' compounds (d⁰ and d¹⁰ halides and oxides, metallocenes and two carbonyls), ωB97M-V is off by a mean of 0.22 eV (2.3%), which passes the limit of 5% that was set beforehand, as do its trends. It had no case like this one, so this counts as unchecked.", "On 23 measured adiabatic ionisation energies of transition metals' compounds (small oxides, carbonyls, Cp compounds and three monofluorides), ωB97M-V is off by a mean of 0.22 eV (2.9%), which passes the limit of 5% that was set beforehand, as do its trends. It had no case like this one, so this counts as unchecked.", "On 36 measured adiabatic electron affinities of transition metals' compounds (mostly oxides and carbonyls, with only two halides), ωB97M-V is off by a mean of 0.20 eV (9.8%), which passes the limit of 12% that was set beforehand, as do its trends. It had no case like this one, so this counts as unchecked.", "On 14 measured vertical detachment energies (two thirds of them of metal halides' closed-shell anions), ωB97M-V is off by a mean of 0.13 eV (2.7%), but that is too few to judge. It gave no value for 1 more. Its mean signed error is -2.0%, and its largest is 0.22 eV. Its differences between related molecules are 17% off, and 5 of the 5 that are clearly not zero have the right sign. The other methods' mean errors are PBE0-D3(BJ) 11.1% on 14, r²SCAN-D4 15.0% on 14, B2GP-PLYP-D3(BJ) 5.4% on 14, CCSD(T) 1.2% on 14.", "On 16 measured thresholds of dissociative ionisation (of halomethanes, three hydrides and three carbonyls), ωB97M-V is off by a mean of 0.25 eV (2.1%), which passes the limit of 3% that was set beforehand, as do its trends. It had no case like this one, so this counts as unchecked.", "Vertical affinities and the other thresholds have no check of their own."], "check_of_the_search": "120 of these molecules, of up to 25 atoms, were drawn at random and calculated again from other starts, with twice the search. Of 63 main-group ones, 59 kept their ionisation energies and adiabatic affinity within 0.05 eV (about 0.5% of an ionisation energy), and in 1 a value changed by over 0.2 eV or only one search found the ion. Of 57 with a transition metal, 54 kept their ionisation energies and adiabatic affinity within 0.05 eV (about 0.5% of an ionisation energy), and in none a value changed by over 0.2 eV or only one search found the ion.", "check_in_a_second_code": "Psi4 1.11 repeated ωB97M-V's single points for 56 small molecules drawn at random, from its own first guess and with no search for the electronic state. Of 99 adiabatic ionisation energies and affinities, 88 agree within 0.02 eV (about 0.2% of an ionisation energy, or 1% of an affinity), and 9 differ by over 0.1 eV. In 8 of those Psi4's total energies are the higher, as they would be if it stopped in a higher state. The median difference is 0.3 meV. ", "doubts": ["Some of these results are doubtful; see the notes after them."], "ionisation": {"vertical_ionisation_energy": {"eV": {"ωB97M-V": 6.07, "PBE0-D3(BJ)": 5.8, "r²SCAN-D4": 5.65, "B2GP-PLYP-D3(BJ)": 5.89, "CCSD(T)": 6.1}, "agreement": "They agree on its sign, and span 0.45 eV (7% of ωB97M-V's).", "of_which_eV": {"spin–orbit": 0.0}}, "adiabatic_ionisation_energy": {"eV": {"ωB97M-V": 5.87, "PBE0-D3(BJ)": 5.61, "r²SCAN-D4": 5.44, "B2GP-PLYP-D3(BJ)": 5.72, "CCSD(T)": 5.95}, "agreement": "They agree on its sign, and span 0.51 eV (9% of ωB97M-V's).", "of_which_eV": {"zero-point": 0.03, "spin–orbit": -0.02}}, "the_ion's_relaxation_from_the_neutral's_structure_in_ωB97M-V_eV": -0.2, "the_orbital_that_is_emptied_in_ωB97M-V": {"percent_on": {"Hf 6s": 59, "Hf 5d": 33, "beyond the free atoms' filled and partly filled shells": 4}, "rms_radius_Å": 1.9, "without_that_electron_it_is_a": "doublet"}}, "attachment": {"adiabatic_electron_affinity": {"eV": {"ωB97M-V": -0.09, "PBE0-D3(BJ)": 0.09, "r²SCAN-D4": 0.25, "B2GP-PLYP-D3(BJ)": -0.06, "CCSD(T)": -0.06}, "agreement": "They disagree on its sign, and span 0.34 eV (378% of ωB97M-V's).", "of_which_eV": {"zero-point": 0.05, "spin–orbit": 0.06}}, "anion's_vertical_detachment_energy": {"eV": {"ωB97M-V": 0.08, "PBE0-D3(BJ)": 0.25, "r²SCAN-D4": 0.26, "B2GP-PLYP-D3(BJ)": 0.07, "CCSD(T)": 0.07}, "agreement": "They agree on its sign, and span 0.19 eV (238% of ωB97M-V's).", "of_which_eV": {"spin–orbit": 0.04}}, "the_extra_electron's_orbital_in_the_relaxed_anion_in_ωB97M-V": {"percent_on": {"Hf 5d": 93, "beyond the free atoms' filled and partly filled shells": 6}, "rms_radius_Å": 1.8, "without_that_electron_it_is_a": "singlet"}, "notes": ["At the neutral's structure, Hf(NMe2)2⁻ isn't bound in these calculations, so no vertical affinity is given.", "In ωB97M-V the anion lies above the neutral and a free electron, so it's at best metastable."]}, "breaking": {"a_threshold_is": "The least energy that an electron has to bring, for two parts at rest in their lowest forms. An ion can appear later than that, since no barrier or rate of breaking is calculated, and attachment happens only at the molecule's resonances, which aren't calculated either. A negative threshold means that the step gives out energy. To break a bond into neutrals or an ion pair, an electron usually has to excite the molecule first, which can take several eV more than the energy given. Only the breaks that are listed were calculated, and another, such as one within a ligand or the loss of H2 or HX, may need less.", "breaks": [{"parts": [{"species": "Hf(NMe2)", "name": "(dimethylamido)hafnium", "spins": {"Hf(NMe2)": "doublet", "Hf(NMe2)⁺": "singlet"}, "in_ωB97M-V_eV": {"adiabatic ionisation energy": 5.9}, "notes": ["The lowest form found of Hf(NMe2)⁻ doesn't hold its electron in ωB97M-V."]}, {"species": "NMe2", "name": "dimethylaminyl radical", "spins": {"NMe2": "doublet", "NMe2⁺": "singlet", "NMe2⁻": "singlet"}, "in_ωB97M-V_eV": {"adiabatic ionisation energy, to NMe2⁺ (rearranged)": 5.76, "adiabatic electron affinity": 0.47}, "notes": ["NMe2⁺ has 1 stretched or broken C–H bond (1.97 Å) and 1 new N–H contact at a bonding distance (1.02 Å).", "In the search's def2-SVP, the lowest form with the neutral's bonds is a triplet 3.2 eV higher, which may not be a minimum."]}], "thresholds": [{"bond dissociation energy at 0 K": "Hf(NMe2)2 → Hf(NMe2) + NMe2", "eV": {"ωB97M-V": 3.89, "PBE0-D3(BJ)": 3.81, "r²SCAN-D4": 3.69, "B2GP-PLYP-D3(BJ)": 4.02, "CCSD(T)": 4.06}, "agreement": "They agree on its sign, and span 0.37 eV (10% of ωB97M-V's).", "of_which_eV": {"zero-point": -0.11, "spin–orbit": -0.14}}, {"dissociative ionisation": "e⁻ + Hf(NMe2)2 → Hf(NMe2)⁺ + NMe2 + 2 e⁻", "eV": {"ωB97M-V": 9.78, "PBE0-D3(BJ)": 9.71, "r²SCAN-D4": 9.57, "B2GP-PLYP-D3(BJ)": 9.82, "CCSD(T)": 9.99}, "agreement": "They agree on its sign, and span 0.42 eV (4% of ωB97M-V's).", "of_which_eV": {"zero-point": -0.09, "spin–orbit": -0.03}, "dissociation_energy_of_Hf(NMe2)2⁺_into_these_in_ωB97M-V_eV": 3.91}, {"dissociative ionisation": "e⁻ + Hf(NMe2)2 → Hf(NMe2) + NMe2⁺ (rearranged) + 2 e⁻", "eV": {"ωB97M-V": 9.64, "PBE0-D3(BJ)": 9.7, "r²SCAN-D4": 9.68, "B2GP-PLYP-D3(BJ)": 9.75, "CCSD(T)": 9.8}, "agreement": "They agree on its sign, and span 0.16 eV (2% of ωB97M-V's).", "of_which_eV": {"zero-point": 0.04, "spin–orbit": -0.14}, "dissociation_energy_of_Hf(NMe2)2⁺_into_these_in_ωB97M-V_eV": 3.77}, {"dissociative attachment": "e⁻ + Hf(NMe2)2 → Hf(NMe2) + NMe2⁻", "eV": {"ωB97M-V": 3.42, "PBE0-D3(BJ)": 3.42, "r²SCAN-D4": 3.29, "B2GP-PLYP-D3(BJ)": 3.55, "CCSD(T)": 3.55}, "agreement": "They agree on its sign, and span 0.26 eV (8% of ωB97M-V's).", "of_which_eV": {"zero-point": -0.18, "spin–orbit": -0.14}, "dissociation_energy_of_Hf(NMe2)2⁻_into_these_in_ωB97M-V_eV": 3.33}, {"ion pair": "e⁻ + Hf(NMe2)2 → Hf(NMe2)⁺ + NMe2⁻ + e⁻", "eV": {"ωB97M-V": 9.32, "PBE0-D3(BJ)": 9.32, "r²SCAN-D4": 9.17, "B2GP-PLYP-D3(BJ)": 9.36, "CCSD(T)": 9.48}, "agreement": "They agree on its sign, and span 0.31 eV (3% of ωB97M-V's).", "of_which_eV": {"zero-point": -0.17, "spin–orbit": -0.03}}]}], "notes": ["In ωB97M-V the lowest dissociative ionisation here is e⁻ + Hf(NMe2)2 → Hf(NMe2) + NMe2⁺ (rearranged) + 2 e⁻, at 9.64 eV. Another is lower in r²SCAN-D4.", "Of the thresholds given, the lowest whose ion keeps its own bonds is e⁻ + Hf(NMe2)2 → Hf(NMe2)⁺ + NMe2 + 2 e⁻, at 9.78 eV."]}, "structures": [{"species": "Hf(NMe2)2", "spin": "singlet", "in_ωB97X-D3(BJ)": {"parts": [{"part": "Hf", "count": 1, "Hirshfeld_charge_e": 0.3}, {"part": "NMe2", "count": 2, "distances_Å": {"Hf–N": 2.002}, "Hirshfeld_charge_e": -0.15}], "angles_degrees": {"N–Hf–N": [128]}, "zero_point_energy_eV": 4.443, "atoms_Å": "Hf 0.000 0.000 0.000; C -2.746 0.110 -0.882; N -1.563 0.954 -0.809; C -1.766 2.286 -1.329; H -3.089 -0.035 -1.923; H -3.586 0.522 -0.291; H -2.531 -0.898 -0.472; H -2.058 2.269 -2.397; H -0.836 2.872 -1.245; H -2.556 2.826 -0.773; C 2.714 -0.279 0.942; N 1.842 0.711 0.329; C 2.483 1.984 0.092; H 2.169 -1.232 1.100; H 3.588 -0.513 0.305; H 3.081 0.047 1.933; H 3.352 1.884 -0.588; H 2.845 2.442 1.033; H 1.772 2.686 -0.372"}}, {"species": "Hf(NMe2)2⁺", "spin": "doublet", "⟨S²⟩_in_ωB97M-V": 0.75, "starts_relaxed": {"by the learned potential": 20, "by DFT": 2}, "in_ωB97X-D3(BJ)": {"parts": [{"part": "Hf", "count": 1, "Hirshfeld_charge_e": 0.84, "Hirshfeld_spin": 0.93}, {"part": "NMe2", "count": 2, "distances_Å": {"Hf–N": 1.948}, "Hirshfeld_charge_e": 0.08, "Hirshfeld_spin": 0.04}], "angles_degrees": {"N–Hf–N": [115]}, "zero_point_energy_eV": 4.469, "atoms_Å": "Hf 0.000 0.000 0.000; C -0.415 -3.018 -0.945; N -0.564 -1.863 -0.071; C -1.370 -2.106 1.129; H 0.199 -2.755 -1.817; H -1.399 -3.365 -1.302; H 0.077 -3.848 -0.411; H -1.445 -1.183 1.751; H -2.403 -2.395 0.877; H -0.920 -2.880 1.773; C 1.345 2.029 -1.290; N 1.062 0.609 -1.516; C 1.618 0.069 -2.748; H 0.919 2.663 -2.086; H 0.889 2.379 -0.333; H 2.427 2.222 -1.209; H 1.362 -0.995 -2.843; H 2.716 0.165 -2.754; H 1.214 0.604 -3.624"}}, {"species": "Hf(NMe2)2⁻", "spin": "doublet", "⟨S²⟩_in_ωB97M-V": 0.76, "spins_relaxed": ["doublet", "quartet"], "starts_relaxed": {"by the learned potential": 40, "by DFT": 6}, "in_ωB97X-D3(BJ)": {"parts": [{"part": "Hf", "count": 1, "Hirshfeld_charge_e": -0.18, "Hirshfeld_spin": 0.96}, {"part": "NMe2", "count": 2, "distances_Å": {"Hf–N": 2.091}, "Hirshfeld_charge_e": -0.41, "Hirshfeld_spin": 0.02}], "angles_degrees": {"N–Hf–N": [130]}, "zero_point_energy_eV": 4.392, "atoms_Å": "Hf 0.000 0.000 0.000; C -2.928 0.323 -0.911; N -1.668 1.015 -0.748; C -1.758 2.393 -1.154; H -3.274 0.316 -1.968; H -3.741 0.775 -0.300; H -2.832 -0.733 -0.594; H -2.042 2.505 -2.225; H -0.785 2.898 -1.020; H -2.509 2.964 -0.561; C 2.945 -0.221 0.884; N 1.938 0.687 0.377; C 2.459 2.017 0.196; H 2.520 -1.234 1.013; H 3.814 -0.315 0.197; H 3.340 0.096 1.875; H 3.304 2.049 -0.528; H 2.834 2.461 1.147; H 1.672 2.689 -0.190"}}], "notes_on_the_results": {"doubts": ["In the reference determinant of CCSD(T), Hf(NMe2)⁺ is a mixture of spins (⟨S²⟩ is 0.42, against 0.00 for a pure singlet), which makes CCSD(T) less sure.", "Hf(NMe2)2⁻ holds its electron so weakly that more diffuse functions might bind it markedly more."]}, "run_times": ["ωB97X-D3(BJ) relaxations of a neutral species, with its vibrations, and its single points in four functionals and with spin–orbit coupling, and its ions at that structure, its Hartree–Fock orbitals and its dipole in small fields, in PySCF (19 atoms): 1,070 s on 8 vCPUs (Intel Xeon).", "CCSD(T) in a quadruple-zeta basis, in PySCF, 5 runs (19 atoms): 980 to 9,134 s each on 32 vCPUs (AMD EPYC, Intel Xeon).", "search over the ions' shapes, conformers and spins, with the learned potential OrbMol-v2, 3 runs (9 to 19 atoms): 39 to 81 s each on 4 vCPUs (AMD EPYC).", "ωB97X-D3(BJ) relaxations of a cation, with its vibrations, and its single points in four functionals and with spin–orbit coupling, in PySCF (19 atoms): 1,799 s on 8 vCPUs (AMD EPYC).", "ωB97X-D3(BJ) relaxations of an anion, with its vibrations, and its single points in four functionals and with spin–orbit coupling, in PySCF (19 atoms): 2,357 s on 8 vCPUs (AMD EPYC).", "ωB97X-D3(BJ) relaxations of a neutral species, with its vibrations, and its single points in four functionals and with spin–orbit coupling, and its ions at that structure, its Hartree–Fock orbitals and its dipole in small fields, in PySCF, 2 runs (9 to 10 atoms): 333 to 1,559 s each on 4 vCPUs (AMD EPYC).", "CCSD(T) in a quadruple-zeta basis, in PySCF, 3 runs (10 atoms): 817 to 1,065 s each on 8 vCPUs (AMD EPYC, Intel Xeon).", "ωB97X-D3(BJ) relaxations of a cation, with its vibrations, and its single points in four functionals and with spin–orbit coupling, in PySCF, 2 runs (9 to 10 atoms): 185 to 953 s each on 4 vCPUs (AMD EPYC, Intel Xeon).", "ωB97X-D3(BJ) relaxations of an anion, in PySCF (10 atoms): 1,849 s on 4 vCPUs (AMD EPYC).", "CCSD(T) in a quadruple-zeta basis, in PySCF, 3 runs (9 atoms): 47 to 250 s each on 4 vCPUs (AMD EPYC, Intel Xeon).", "ωB97X-D3(BJ) relaxations of an anion, with its vibrations, and its single points in four functionals and with spin–orbit coupling, in PySCF (9 atoms): 236 s on 4 vCPUs (AMD EPYC)."]}